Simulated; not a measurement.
{"formula": "MnGaF5", "space_group": "C2/c", "property": "Bader charges", "method": {"name": "r²SCAN+U (U = 1.7 eV on Mn), with Bader's analysis of the density", "program": "our DFT code", "known_error": "In our tests on over 100 crystals, our DFT code's and VASP's mean charges of an element differed by 0.01 e in the median, and by about 0.3 e at most, in perchlorates, where our DFT code's match a calculation with all the electrons."}, "notes": ["A Bader charge is not an oxidation state: in a salt it's usually smaller, and in an alloy it also counts how the atoms share the space.", "Our own script averages the atoms' charges, and gives any maximum of the density on a bond between two like atoms of a non-metal or metalloid to those atoms.", "The remaining notes are on the crystal's structure and ground state.", "In our tests on five chlorides and bromides, the gap in r²SCAN with a U was up to 1.5 eV too narrow. We have tested no fluoride, whose gap may be several eV too narrow.", "r²SCAN+U can choose the wrong magnetic order, or give one to a crystal that really has none."], "caution": "The crystal's structure or ground state is in some doubt; see the notes after the results.", "values": {"mean_charges_e": {"Mn": 1.7, "Ga": 2.22, "F": -0.78}, "mean_basin_volumes_Å3": {"Mn": 10.1, "Ga": 6.4, "F": 14.6}}, "structure": {"cell": {"a": 8.595, "b": 6.227, "c": 7.412, "beta": 115.75}, "sites": [["Mn", "4e", 0, 0.4628, 0.25], ["Ga", "4a", 0, 0, 0], ["F", "4e", 0, 0.086, 0.25], ["F", "8f", 0.0209, 0.2972, 0.9688], ["F", "8f", 0.2374, 0.0337, 0.6266]], "relaxed_in": "r²SCAN+U (U = 1.7 eV on Mn)", "starting_structure": "a calculated one from the Alexandria database"}, "ground_state": {"method": "r²SCAN+U", "program": "our DFT code", "energy_above_hull_meV_per_atom": 10, "magnetic_order": "antiferromagnetic"}, "notes_on_the_results": {"notes": ["The remaining notes are on the crystal's structure and ground state.", "Only estimates put some other structures of this formula higher, so one may still be lower. They rest on stored DFT results in our DFT code's r²SCAN+U+rVV10, shifted by a fit to the scale of our DFT code's r²SCAN+U. Only the shift depends on structures that a learned potential relaxed."]}, "run_times": {"this_property": ["Our DFT code, r²SCAN+U single point with Bader charges (14 atoms, 245 k-points, spin-polarised): 31 s on 16 vCPUs (AMD EPYC)."]}}